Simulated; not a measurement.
{"title": "SiH₂Cl₂(g) → SiH₂Cl* + Cl*, at the two atoms of one dimer (bare Si and bare Ga) on otherwise H-covered Si(001)-2×1", "sort": "dissociative adsorption", "process": "epitaxy on Si from the vapour, or its doping, pretreatment or contamination", "equation": "SiH₂Cl₂(g) → SiH₂Cl* + Cl*", "surface": "H-covered Si(001)-2×1: rows of dimers, eight to a cell. Each dangling bond bears H, except at the reacting site. The site is the two atoms of one dimer (Si and Ga), which are bare. What it costs to uncover a site isn't counted. In the equation, * marks a group on the surface.", "molecules": ["dichlorosilane"], "series": [{"series": "dissociative adsorption, as the site's atoms change (reaction: SiH₂Cl₂(g) → SiH₂Cl* + Cl*; crystal: Si; face: (001)-2×1; cover of the other sites: H; site: the two atoms of one dimer)", "what_changes": "the site's atoms", "here": "at the two atoms of one dimer (bare Si and bare Ga)"}, {"series": "dissociative adsorption, as the reaction changes (crystal: Si; face: (001)-2×1; cover of the other sites: H; at the two atoms of one dimer (bare Si and bare Ga))", "what_changes": "the reaction", "here": "SiH₂Cl₂(g) → SiH₂Cl* + Cl*"}], "method": {"slab": "The slab has 7 atomic layers, and was built at the bulk's r²SCAN+rVV10 lattice constants. Its lowest two layers are held, as is the underside's ending of H. The top's reconstruction and cover were chosen, and weren't tested against others. For this record DFT relaxed all but the 64 held atoms of the slab's 158 (GaSi₁₁₁H₄₆), in a periodic cell of 15.37 by 15.37 Å at 90° (2.36 nm²) that is 27.5 Å high.", "dft": "Plane-wave PAW DFT in our DFT code, with a cutoff of 510 eV (around which the plane waves fade out), the single k-point (0.25, 0.25), Gaussian smearing of 0.02 eV and a dipole correction. Each gas is one molecule in a box, at the same cutoff. Structures were converged on r²SCAN+rVV10's own forces, to 0.03 eV/Å unless a doubt says otherwise, by our optimiser, in which a learned potential only chooses the next point. Each energy is then a single point with a search for lower electronic states, magnetic ones included. The values in HSE06-D3(BJ), rev-vdW-DF2 and RPBE are such single points on r²SCAN+rVV10's structures, and not those methods' own minima or saddles. RPBE has no dispersion term, so can put a state that dispersion binds, as it does a large adsorbed molecule, far too high.", "search": "Paths were searched with the potential PET-MAD (PET-MAD-S 1.6, learned from r²SCAN without spin), with D3(BJ) added. From 2 choices of reacting atoms it relaxed 111 poses with the bonds half made, tried to climb from 19 of them to saddles, and drove the bonds from 10 other starts, and found 8 paths, repeats included. The choices were of these sorts: SiH₂Cl goes to the Si atom and Cl to the Ga atom; SiH₂Cl goes to the Ga atom and Cl to the Si atom. 2 of the lowest paths were then tried in DFT. The record gives one that runs downhill from the gas if there is one, and otherwise the lowest, preferring those without side reactions. Each saddle has a negative curvature in DFT, and was followed down on both sides. A lower path, or another reaction altogether, may exist. Any barrier between the gas and the path's start wasn't searched for in DFT.", "clusters": "A value “on a cluster” is the slab's in HSE06-D3(BJ), plus the named method's less HSE06-D3(BJ)'s on H14Cl2GaSi9, which is cut from each structure around the reacting atoms, with H on its 12 cut bonds. A gas is its own cluster. Those runs are our DFT code's, all-electron and scalar-relativistic, with the functionals in x2c-TZVPPall with added diffuse functions, and with no counterpoise correction. Whatever the cluster leaves out, such as most of a molecule's binding by dispersion, stays the hybrid's. As a test of the cut, the change from r²SCAN+rVV10 to HSE06-D3(BJ) in the barrier differs by 0.00 eV between cluster and slab, or 0% of that value.", "zero_point_terms": "They are harmonic, from the vibrations of 11 atoms at and around the reacting bonds, with all the others held. Each is for r²SCAN+rVV10's own states, and needn't suit a method whose value is between others.", "warnings": "The optimiser's points go through the program's interface for dynamics, which can warn of a trajectory's energy whenever the search jumps to an unrelated structure. A real change of electronic state at a given structure shows against its single point, and is then listed as a doubt."}, "known_errors": ["This sort of step missed our check against measurements. Against 3 measured activation energies of hydrides' and HCl's sticking on Si(001) and Ge(001), with zero-point terms added and the lowest of our mechanisms for each, r²SCAN+rVV10 was off by 0.33 eV on average (98% of their mean size), and too low in each. On the same structures the error was 0.26 eV (77%) in HSE06-D3(BJ), 0.21 eV (62%) in rev-vdW-DF2, 0.19 eV (57%) in RPBE. An apparent activation energy of sticking is only a rough measure of the saddle's energy from the gas.", "In 94 random steps of this kind, a second search with two to four times the tries found a path more than 0.1 eV lower, or one with no barrier, in 6, where barriers averaged 1.0 eV. Six slower ones hadn't ended, and neither search can find a mechanism that wasn't among its routes.", "On our structures, mostly of non-metals, VASP's single points repeated 133 of r²SCAN+rVV10's barriers to 0.008 eV on average (1% of their mean size), and 159 reaction energies to 0.012 eV (1%). A finer k-mesh moved such values by under 0.01 eV on average (under 1%), and by 0.17 eV at most.", "Energies are electronic ones, extrapolated to no smearing, with no zero-point, thermal or entropy terms and no spin–orbit coupling. They hold for this slab and coverage, and the slab's size wasn't varied for this case."], "reacting_bonds": {"site_and_mechanism": "SiH₂Cl goes to the Si atom and Cl to the Ga atom", "bonds_to_form": ["Si159–Si11", "Cl160–Ga12"], "bonds_to_break": ["Si159–Cl160"]}, "outcome": "One saddle was found on the path.", "values": [{"quantity": "barrier", "definition": "The energy of the saddle less that of the path's start.", "eV": {"r²SCAN+rVV10": 0.45, "HSE06-D3(BJ)": 0.46, "rev-vdW-DF2": 0.38, "RPBE": 0.5, "ωB97M-V on a cluster": 0.59}, "agreement": "The slab's 3 methods with dispersion span 0.08 eV, or 18% of r²SCAN+rVV10's value.", "zero_point_term_to_add_eV": {"r²SCAN+rVV10": -0.02}}, {"quantity": "saddle's energy from the gas", "definition": "The energy of the saddle less that of the reactants apart. It's negative where the saddle lies below the gas's level.", "eV": {"r²SCAN+rVV10": -0.01, "HSE06-D3(BJ)": -0.13, "rev-vdW-DF2": -0.05, "RPBE": 0.6, "ωB97M-V on a cluster": 0.06}, "agreement": "The slab's 3 methods with dispersion agree on the sign, and span 0.12 eV.", "zero_point_term_to_add_eV": {"r²SCAN+rVV10": 0.0}}, {"quantity": "reverse barrier", "definition": "The energy of the saddle less that of the path's end.", "eV": {"r²SCAN+rVV10": 1.07, "HSE06-D3(BJ)": 1.07, "rev-vdW-DF2": 1.05, "RPBE": 1.07, "ωB97M-V on a cluster": 1.09}, "agreement": "The slab's 3 methods with dispersion span 0.02 eV, or 2% of r²SCAN+rVV10's value.", "zero_point_term_to_add_eV": {"r²SCAN+rVV10": 0.01}}, {"quantity": "largest rise", "definition": "Each method's own largest rise from one state to a later one, between the reactants and the products, among the states that it calculated. In r²SCAN+rVV10 it's from the path's start to the saddle.", "eV": {"r²SCAN+rVV10": 0.45, "HSE06-D3(BJ)": 0.46, "rev-vdW-DF2": 0.38, "RPBE": 0.6, "ωB97M-V on a cluster": 0.59}, "agreement": "The slab's 3 methods with dispersion span 0.08 eV, or 18% of r²SCAN+rVV10's value.", "zero_point_term_to_add_eV": {"r²SCAN+rVV10": -0.02}}, {"quantity": "adsorption energy", "definition": "The energy of the path's start less that of the reactants apart. It's negative where the gas binds, before it reacts. Only places near the reacting sites were searched.", "eV": {"r²SCAN+rVV10": -0.46, "HSE06-D3(BJ)": -0.59, "rev-vdW-DF2": -0.43, "RPBE": 0.1, "ωB97M-V on a cluster": -0.53}, "agreement": "The slab's 3 methods with dispersion agree on the sign, and span 0.16 eV, or 35% of r²SCAN+rVV10's value. RPBE, without dispersion, has the opposite sign to r²SCAN+rVV10.", "zero_point_term_to_add_eV": {"r²SCAN+rVV10": 0.02}}, {"quantity": "reaction energy", "definition": "The energy of the path's end less that of the reactants apart. It's negative where the step releases energy. The product is the minimum in which this path ends, and may not be the lowest.", "eV": {"r²SCAN+rVV10": -1.08, "HSE06-D3(BJ)": -1.2, "rev-vdW-DF2": -1.09, "RPBE": -0.47, "ωB97M-V on a cluster": -1.04}, "agreement": "The slab's 3 methods with dispersion agree on the sign, and span 0.12 eV, or 11% of r²SCAN+rVV10's value. RPBE, without dispersion, has the same sign as r²SCAN+rVV10.", "zero_point_term_to_add_eV": {"r²SCAN+rVV10": -0.01}}, {"quantity": "reaction energy to the lowest product found", "definition": "The same equation's energy, to the lowest product of a separate search over sites and conformers, which a learned potential proposed and DFT relaxed. No path to that product was calculated. This case's series take this value. Its route or site, before it relaxed: SiH₂Cl goes to the Si atom and Cl to the Ga atom. In it Si11 is bonded to Si159, Si23, Si27 and Ga12; Ga12 is bonded to Cl160, Si11, Si28 and Si24; Si159 is bonded to H162, H163, Cl161 and Si11; Cl160 is bonded to Ga12.", "eV": {"r²SCAN+rVV10": -1.29, "HSE06-D3(BJ)": -1.36, "rev-vdW-DF2": -1.35, "RPBE": -0.7}, "agreement": "The slab's 3 methods with dispersion agree on the sign, and span 0.07 eV, or 5% of r²SCAN+rVV10's value. RPBE, without dispersion, has the same sign as r²SCAN+rVV10."}], "rate_constants": {"about": "log₁₀ of rates in s⁻¹ over one saddle at one site, by harmonic transition-state theory. Each takes its method's energies, and r²SCAN+rVV10's quantum vibrations of the atoms that the zero-point terms cover, with those under 50 cm⁻¹ raised to that. The spread is that of the methods with dispersion. It isn't the whole error, since tunnelling, other paths, anharmonic motion and the other atoms' entropy are left out. None is given where a barrier is too low for the theory, or from a molecule that the method binds by under 3kT. They haven't been checked against measurements, and aren't rates of growth or etching.", "tables": [{"of": "From the gas over the saddle. It's for a free site and an ideal gas at 1 Torr, and holds while adsorbed molecules mostly desorb again. None is given where they would mostly fill the site.", "rates": [{"celsius": 400, "log10_per_second": {"r²SCAN+rVV10": 1.0, "HSE06-D3(BJ)": 1.9, "rev-vdW-DF2": 1.3, "RPBE": -3.6, "ωB97M-V on a cluster": 0.5}, "spread_in_decades": 1.4}, {"celsius": 600, "log10_per_second": {"r²SCAN+rVV10": 1.2, "HSE06-D3(BJ)": 1.9, "rev-vdW-DF2": 1.5, "RPBE": -2.3, "ωB97M-V on a cluster": 0.8}, "spread_in_decades": 1.1}, {"celsius": 800, "log10_per_second": {"r²SCAN+rVV10": 1.4, "HSE06-D3(BJ)": 1.9, "rev-vdW-DF2": 1.6, "RPBE": -1.5, "ωB97M-V on a cluster": 1.1}, "spread_in_decades": 0.8}, {"celsius": 1000, "log10_per_second": {"r²SCAN+rVV10": 1.5, "HSE06-D3(BJ)": 2.0, "rev-vdW-DF2": 1.7, "RPBE": -0.9, "ωB97M-V on a cluster": 1.3}, "spread_in_decades": 0.7}]}, {"of": "From the path's start over the saddle. The molecule can desorb instead, so this doesn't rank gases by how readily they react.", "rates": [{"celsius": 400, "log10_per_second": {"r²SCAN+rVV10": 8.9, "HSE06-D3(BJ)": 8.8, "rev-vdW-DF2": 9.5, "RPBE": null, "ωB97M-V on a cluster": 7.9}, "spread_in_decades": 1.6}, {"celsius": 600, "log10_per_second": {"r²SCAN+rVV10": 9.7, "HSE06-D3(BJ)": 9.6, "rev-vdW-DF2": 10.1, "RPBE": null, "ωB97M-V on a cluster": 8.9}, "spread_in_decades": 1.2}, {"celsius": 800, "log10_per_second": {"r²SCAN+rVV10": 10.1, "HSE06-D3(BJ)": 10.1, "rev-vdW-DF2": 10.5, "RPBE": null, "ωB97M-V on a cluster": 9.5}, "spread_in_decades": 1.0}, {"celsius": 1000, "log10_per_second": {"r²SCAN+rVV10": 10.5, "HSE06-D3(BJ)": 10.4, "rev-vdW-DF2": 10.8, "RPBE": null, "ωB97M-V on a cluster": 9.9}, "spread_in_decades": 0.9}]}, {"of": "Backwards from the path's end over the saddle.", "rates": [{"celsius": 400, "log10_per_second": {"r²SCAN+rVV10": 3.8, "HSE06-D3(BJ)": 3.8, "rev-vdW-DF2": 4.0, "RPBE": 3.8, "ωB97M-V on a cluster": 3.7}, "spread_in_decades": 0.3}, {"celsius": 600, "log10_per_second": {"r²SCAN+rVV10": 5.7, "HSE06-D3(BJ)": 5.7, "rev-vdW-DF2": 5.8, "RPBE": 5.6, "ωB97M-V on a cluster": 5.5}, "spread_in_decades": 0.3}, {"celsius": 800, "log10_per_second": {"r²SCAN+rVV10": 6.8, "HSE06-D3(BJ)": 6.8, "rev-vdW-DF2": 6.9, "RPBE": 6.8, "ωB97M-V on a cluster": 6.7}, "spread_in_decades": 0.2}, {"celsius": 1000, "log10_per_second": {"r²SCAN+rVV10": 7.6, "HSE06-D3(BJ)": 7.6, "rev-vdW-DF2": 7.7, "RPBE": 7.6, "ωB97M-V on a cluster": 7.5}, "spread_in_decades": 0.2}]}]}, "states": {"about": "All of these are r²SCAN+rVV10's, unless a key names another method. An atom's number is its place in the cell, and a bonded neighbour is any atom within about 1.3 times the sum of the covalent radii, which at a saddle can be a mere contact. Energies count from the surface before the step, with any arriving gas far away. An imaginary wavenumber is from DFT's curvature along a direction that the optimiser's model gave, so its size is a lower limit. Stiff vibrations are the harmonic ones above 1300 cm⁻¹, of the atoms around the reacting bonds alone. Bader's charges are left out where their basins were doubtful, and on a slab with covalent bonds between like atoms, where their signs can mislead. Löwdin's are on another scale, and are too positive by the electrons that their orbitals miss, as their mean shows. Atoms' moments are Hirshfeld's. A slab's gap and edges are those of the whole thin slab at its k-points, surface states and underside included, so they aren't the material's own. Those points omit Γ, so they can overstate even the slab's gap, and serve only to compare states. Where a molecule has no bound empty level, its LUMO is a state of its box. The dipole is the whole cell's, and is positive where its positive end is on top.", "in_order": [{"state": "the surface before the step", "is": "a minimum", "bonded_neighbours_Å": {"Si11": "Si27 2.34, Si23 2.34, Ga12 2.41", "Ga12": "Si28 2.36, Si24 2.36, Si11 2.41"}, "loewdin_charges_e": {"Si11": 0.01, "Ga12": 0.07, "mean of all atoms": 0.04}, "moments_muB": {"cell": 1.0, "Si11": 0.59}, "gap_eV": {"r²SCAN+rVV10": 1.13, "HSE06-D3(BJ)": 1.46}, "band_edges_from_the_vacuum_eV": {"r²SCAN+rVV10": {"highest_filled": -5.16, "lowest_empty": -4.03}, "HSE06-D3(BJ)": {"highest_filled": -5.34, "lowest_empty": -3.89}}, "dipole_e_Å": 0.26}, {"state": "the arriving gas", "is": "a molecule of SiH₂Cl₂", "lengths_Å": {"Si159–Cl160": 2.04}, "stiff_vibrations_per_cm": [2268, 2280], "bonded_neighbours_Å": {"Si159": "H162 1.47, H163 1.47, Cl160 2.04, Cl161 2.04", "Cl160": "Si159 2.04"}, "loewdin_charges_e": {"Si159": 0.97, "Cl160": -0.24, "mean of all atoms": 0.07}, "homo_lumo_gap_eV": {"r²SCAN+rVV10": 7.38, "HSE06-D3(BJ)": 8.03}}, {"state": "the path's start", "is": "a minimum", "energy_eV": -0.46, "lengths_Å": {"Si159–Si11": 3.9, "Cl160–Ga12": 2.73, "Si159–Cl160": 2.08}, "stiff_vibrations_per_cm": [2271, 2290], "bonded_neighbours_Å": {"Si11": "Si23 2.34, Si27 2.34, Ga12 2.43", "Ga12": "Si28 2.36, Si24 2.36, Si11 2.43, Cl160 2.73", "Si159": "H162 1.47, H163 1.47, Cl161 2.03, Cl160 2.08", "Cl160": "Si159 2.08, Ga12 2.73"}, "loewdin_charges_e": {"Si11": -0.02, "Ga12": -0.01, "Si159": 0.94, "Cl160": -0.13, "mean of all atoms": 0.04}, "moments_muB": {"cell": 1.0, "Si11": 0.57}, "gap_eV": {"r²SCAN+rVV10": 1.16, "HSE06-D3(BJ)": 1.48}, "dipole_e_Å": 0.63}, {"state": "the saddle", "is": "a saddle", "energy_eV": -0.01, "lengths_Å": {"Si159–Si11": 2.74, "Cl160–Ga12": 2.48, "Si159–Cl160": 2.22}, "angles_deg": {"Cl160–Si159–Si11": 88, "Si159–Cl160–Ga12": 96}, "imaginary_wavenumber_per_cm": 103, "stiff_vibrations_per_cm": [2208, 2215], "bonded_neighbours_Å": {"Si11": "Si23 2.33, Si27 2.33, Si159 2.74, Ga12 2.45", "Ga12": "Si28 2.36, Si24 2.37, Si11 2.45, Cl160 2.48", "Si159": "H163 1.48, H162 1.48, Cl161 2.11, Cl160 2.22, Si11 2.74", "Cl160": "Si159 2.22, Ga12 2.48"}, "loewdin_charges_e": {"Si11": 0.04, "Ga12": 0.04, "Si159": 0.79, "Cl160": -0.14, "mean of all atoms": 0.04}, "moments_muB": {"cell": 1.0, "Si11": 0.32, "Si159": 0.13, "Cl161": 0.13}, "gap_eV": {"r²SCAN+rVV10": 0.79, "HSE06-D3(BJ)": 1.12}, "dipole_e_Å": 0.19}, {"state": "the path's end", "is": "a minimum", "energy_eV": -1.08, "lengths_Å": {"Si159–Si11": 2.34, "Cl160–Ga12": 2.19, "Si159–Cl160": 3.41}, "stiff_vibrations_per_cm": [2234, 2254], "bonded_neighbours_Å": {"Si11": "Si23 2.33, Si159 2.34, Si27 2.34, Ga12 2.71", "Ga12": "Cl160 2.19, Si28 2.38, Si24 2.39, Si11 2.71", "Si159": "H162 1.48, H163 1.48, Cl161 2.08, Si11 2.34", "Cl160": "Ga12 2.19"}, "loewdin_charges_e": {"Si11": 0.05, "Ga12": 0.16, "Si159": 0.65, "Cl160": -0.28, "mean of all atoms": 0.04}, "moments_muB": {"cell": 1.0, "Si11": 0.31, "Ga12": 0.15}, "gap_eV": {"r²SCAN+rVV10": 0.32, "HSE06-D3(BJ)": 0.66}, "dipole_e_Å": -0.12}]}, "structures": {"about": "Positions in Å of the reacting groups and the atoms that hold them, with the vacuum along +z. The slab is periodic in its plane, so two bonded atoms may be printed a cell apart. The minima and saddles are r²SCAN+rVV10's.", "the path's start": "Si11 8.30 7.69 15.01; Ga12 10.73 7.69 14.80; Si23 7.77 5.77 13.78; Si24 11.47 5.69 13.78; Si27 7.77 9.61 13.79; Si28 11.47 9.69 13.79; Si159 10.09 7.48 18.47; Cl160 11.80 7.64 17.31; Cl161 9.09 9.25 18.43; H162 9.27 6.41 17.89; H163 10.56 7.22 19.84", "the saddle": "Si11 8.39 7.68 14.90; Ga12 10.83 7.70 14.85; Si23 7.75 5.74 13.78; Si24 11.47 5.67 13.81; Si27 7.76 9.63 13.77; Si28 11.47 9.71 13.78; Si159 8.70 7.36 17.60; Cl160 10.84 7.87 17.32; Cl161 6.94 8.53 17.53; H162 8.52 5.93 17.26; H163 8.90 7.45 19.07", "the path's end": "Si11 8.34 7.67 14.93; Ga12 11.05 7.70 15.00; Si23 7.79 5.73 13.75; Si24 11.43 5.68 13.78; Si27 7.80 9.63 13.78; Si28 11.44 9.70 13.76; Si159 8.13 7.43 17.25; Cl160 11.52 7.75 17.14; Cl161 6.12 7.03 17.58; H162 8.88 6.25 17.72; H163 8.48 8.65 18.00"}, "run_times": ["relaxations with the learned potential PET-MAD and D3(BJ) (158 atoms): 84 s on 8 vCPUs (Intel Xeon).", "search for the step's paths with the learned potential PET-MAD and D3(BJ) (163 atoms): 2,820 s on 16 vCPUs (AMD EPYC).", "r²SCAN+rVV10 relaxation in our DFT code, with the learned potential PET-MAD choosing the steps, 8 runs (158 to 163 atoms): 233 to 670 s each on 16 vCPUs (AMD EPYC, Intel Xeon).", "r²SCAN+rVV10 single point in our DFT code, with a search for lower electronic states, 11 runs (158 to 163 atoms): 190 to 627 s each on 16 vCPUs (AMD EPYC, AMD EPYC 9755, Intel Xeon).", "r²SCAN+rVV10 relaxation of a molecule in our DFT code, with the learned potential PET-MAD choosing the steps (5 atoms): 17 s on 8 vCPUs (AMD EPYC).", "r²SCAN+rVV10 single point of a molecule in our DFT code, with a search for lower electronic states (5 atoms): 21 s on 8 vCPUs (AMD EPYC).", "r²SCAN+rVV10 search for saddles and their ends in our DFT code, with the learned potential PET-MAD choosing the steps (163 atoms): 5,510 s on 16 vCPUs (AMD EPYC).", "search for the lowest product with the learned potential PET-MAD and D3(BJ) (163 atoms): 531 s on 16 vCPUs (AMD EPYC).", "rev-vdW-DF2 single point in our DFT code, with a search for lower electronic states, 2 runs (158 to 163 atoms): 178 to 458 s each on 16 vCPUs (AMD EPYC, AMD EPYC 9755).", "RPBE single point in our DFT code, with a search for lower electronic states, 2 runs (158 to 163 atoms): 134 to 294 s each on 16 vCPUs (AMD EPYC, AMD EPYC 9755).", "HSE06-D3(BJ) single point in our DFT code, with a search for lower electronic states (163 atoms): 29 s on one H100.", "rev-vdW-DF2 single point of a molecule in our DFT code, with a search for lower electronic states (5 atoms): 11 s on 8 vCPUs (AMD EPYC).", "RPBE single point of a molecule in our DFT code, with a search for lower electronic states (5 atoms): 7 s on 8 vCPUs (AMD EPYC).", "HSE06-D3(BJ) single point of a molecule in our DFT code, with a search for lower electronic states (5 atoms): 16 s on 8 vCPUs (AMD EPYC).", "HSE06-D3(BJ) single point in our DFT code, with a search for lower electronic states (158 atoms): 28 s on one H200.", "rev-vdW-DF2 single points on 3 structures in our DFT code, with a search for lower electronic states (163 atoms): 498 s on 16 vCPUs (Intel Xeon).", "RPBE single points on 3 structures in our DFT code, with a search for lower electronic states (163 atoms): 357 s on 16 vCPUs (AMD EPYC).", "HSE06-D3(BJ) single points on 3 structures in our DFT code, with a search for lower electronic states (163 atoms): 79 s on one H200.", "r²SCAN+rVV10 force constants by finite differences in our DFT code, 4 runs (158 to 163 atoms): 1,409 to 2,485 s each on 16 vCPUs (AMD EPYC).", "r²SCAN+rVV10 force constants by finite differences in our DFT code (5 atoms): 58 s on 8 vCPUs (AMD EPYC).", "single points of a molecule or a capped cluster in HSE06-D3(BJ), ωB97M-V, r²SCAN+rVV10, in a triple-zeta basis, in our DFT code, 5 runs (5 to 26 atoms): 3 to 178 s each on 8 vCPUs (AMD EPYC)."]}